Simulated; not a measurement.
{"formula": "Y2ZrCo", "space_group": "Pnma", "property": "Bader charges", "method": {"name": "r²SCAN, with Bader's analysis of the density", "program": "our DFT code", "known_error": "In our tests on over 100 crystals, our DFT code's and VASP's mean charges of an element differed by 0.01 e in the median, and by about 0.3 e at most, in perchlorates, where our DFT code's match a calculation with all the electrons."}, "notes": ["A Bader charge is not an oxidation state: in a salt it's usually smaller, and in an alloy it also counts how the atoms share the space.", "Our own script averages the atoms' charges, and gives any maximum of the density on a bond between two like atoms of a non-metal or metalloid to those atoms.", "Electrons between the atoms, as in an electride, count as an atom's unless the density has a maximum there.", "The remaining notes are on the crystal's structure and ground state.", "r²SCAN puts the magnetic metals Cr, Fe and Co too low in energy beside many of their compounds, so one that has been made can seem unstable, most of all where that element is among its competing phases."], "caution": "The crystal's structure or ground state is in some doubt; see the notes after the results.", "values": {"mean_charges_e": {"Y": 1.22, "Zr": 0.04, "Co": -2.47}, "mean_basin_volumes_Å3": {"Y": 19.3, "Zr": 28.5, "Co": 28.7}}, "structure": {"cell": {"a": 6.628, "b": 9.37, "c": 6.179}, "sites": [["Y", "8d", 0.1786, 0.0672, 0.181], ["Zr", "4c", 0.0517, 0.25, 0.6488], ["Co", "4c", 0.3845, 0.25, 0.4882]], "relaxed_in": "r²SCAN", "starting_structure": "a calculated one from the Alexandria database"}, "ground_state": {"method": "r²SCAN", "program": "our DFT code", "energy_above_hull_meV_per_atom": 138, "magnetic_order": "ferromagnetic", "kind_of_order_is_decided_in_this_method": false}, "notes_on_the_results": {"notes": ["The remaining notes are on the crystal's structure and ground state.", "The magnetic order is undecided, since the lowest states are too close to rank with confidence. DFT often gives a metal weak moments that the real one lacks, so this one's may not be real."]}, "run_times": {"this_property": ["Our DFT code, r²SCAN single point with Bader charges (16 atoms, 240 k-points, spin-polarised): 2.4 min on 16 vCPUs (Intel Xeon)."]}}